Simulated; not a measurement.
{"formula": "Gd5Sn3O", "space_group": "P6_3/mcm", "property": "relaxed structure and formation energy", "method": {"name": "r²SCAN", "program": "dft", "known_error": "On alloys and other crystals with few anions or none in our tests, it missed measured formation enthalpies by 0.05 eV per atom and volumes by 1.5% on average. Its competing phases and elements may have used any of our builds. Put on one zero, their energies agreed within 0.13 meV per atom in nine of ten, but about one magnetic run in fifty ended in another state."}, "notes": ["A learned potential took the relaxation's first steps, and DFT finished it. No distortion of lower symmetry was looked for, except any that an order of spins or orbitals brings, so the crystal may be unstable against one.", "The values with spin–orbit coupling rest on a further run, with no atom moved and the spins started along c. All the others leave it out.", "The hull is built from a list of measured and predicted phases of these elements, in the same method. Most of those were relaxed by a learned potential and then loosely by DFT, which in a few left the potential's cell as it was.", "The states at the Fermi level are averaged over about 0.1 eV.", "A label such as Gd1 counts that element's sites, in the structure's order.", "r²SCAN can choose the wrong magnetic order in a metal."], "caution": "Some of these results are doubtful; see the notes after them.", "structure": {"cell": {"a": 9.02, "c": 6.412}, "sites": [["Gd", "4d", "1/3", "2/3", 0], ["Gd", "6g", 0.2238, 0, 0.25], ["Sn", "6g", 0.6018, 0, 0.25], ["O", "2b", 0, 0, 0]], "relaxed_in": "r²SCAN", "before_relaxation": {"source": "a guess, made by putting other elements into a known structure and scaling its cell", "space_group": "P6_3/mcm", "cell": {"a": 8.779, "c": 6.587}, "sites": [["Gd", "4d", "1/3", "2/3", 0], ["Gd", "6g", 0.2291, 0, 0.25], ["Sn", "6g", 0.6022, 0, 0.25], ["O", "2b", 0, 0, 0]]}}, "values": {"formation_energy_eV_per_atom": -1.353, "energy_above_hull_meV_per_atom": 47, "cohesive_energy_eV_per_atom": 4.99, "band_gap_eV": 0.0, "states_at_fermi_level_per_eV_per_atom": 0.32, "unenhanced_sommerfeld_coefficient_mJ_per_K2_per_mol_of_atoms": 0.76, "density_g_per_cm3": 8.52, "volume_Å3_per_atom": 25.1, "magnetic_order": "antiferromagnetic", "kind_of_order_is_decided_in_this_method": false, "net_moment_μB_per_formula_unit": 0.0, "formation_energy_with_spin_orbit_eV_per_atom": -1.357, "band_gap_with_spin_orbit_eV": 0.0, "states_at_fermi_level_with_spin_orbit_per_eV_per_atom": 0.32, "dimensions_of_bonding": 3, "is_polar": false, "nearest_neighbours_Å": {"Gd–O": 2.58, "Gd–Sn": 3.12}, "neighbours": {"Gd1": "6 Sn at 3.19 Å and 2 Gd at 3.21 Å", "Gd2": "2 O at 2.58 Å (77° apart), 5 Sn (2 at 3.12, 1 at 3.41 and 2 at 3.57 Å) and 6 Gd (2 at 3.50 and 4 at 3.79 Å)", "Sn": "9 Gd at 3.12 to 3.57 Å", "O": "6 Gd at 2.58 Å [OGd₆ octahedron, angles 85 to 95°]"}, "shortest_distances_of_other_pairs_Å": {"Sn–Sn": 3.69}, "lowest_mixture_of_other_formulas": [{"formula": "Gd5Sn3", "space_group": "I4/mcm", "share_of_atoms": 0.415, "formation_energy_eV_per_atom": -0.842, "structure_is_by_analogy": true}, {"formula": "Gd5Sn4", "space_group": "Pnma", "share_of_atoms": 0.4, "formation_energy_eV_per_atom": -0.851, "structure_is_by_analogy": true}, {"formula": "Gd2O3", "space_group": "Ia-3", "share_of_atoms": 0.185, "formation_energy_eV_per_atom": -3.722, "structure_is_from": "the Materials Project"}], "energy_above_that_mixture_meV_per_atom": 26}, "notes_on_the_results": {"notes": ["The formation energy is relative to ferromagnetic hcp Gd, grey Sn and O₂ molecules.", "The crystal lies 47 meV per atom above another structure of this formula, one built by analogy with a form of Ce₅Pb₃O, in space group I4/mcm. That structure has a formation energy of −1.401 eV per atom and 26.4 Å³ per atom, and is listed with 18 atoms in its primitive cell. On its own mesh of k-points, that structure's gap is zero in r²SCAN (a full calculation may find another magnetic order).", "The magnetic order is undecided, since the lowest states are too close to rank with confidence.", "In its magnetic order, a distortion strains the crystal by up to 0.3% and shifts atoms by up to 0.03 Å, which is averaged out in the structure that is given. Before that averaging, 1/3 of Gd2 has 2 O at 2.56 Å and 2/3 has 2 O at 2.59 Å."]}, "run_times": {"relaxation_and_ground_state": ["The learned potential PET-OMat, first guess at the structure, which DFT may not use (18 atoms): 8 s on 4 vCPUs (Intel Xeon).", "r²SCAN single point (18 atoms, 36 k-points, spin-polarised): 29 s on 4 vCPUs (AMD EPYC).", "r²SCAN single point, 59 runs (spin-polarised): from 11 s (18 atoms, 150 k-points, light settings) to 3.9 min (36 atoms, 144 k-points) on 16 vCPUs, summing to 55 min.", "r²SCAN relaxation, 4 runs (spin-polarised): from 35 s (18 atoms, 150 k-points, 5 steps) to 2.4 min (18 atoms, 288 k-points, 4 steps) on 16 vCPUs, summing to 5.0 min.", "r²SCAN single point with band energies (36 atoms, 144 k-points, bands at 84 k-points, spin-polarised): 7.5 min on 16 vCPUs (AMD EPYC).", "r²SCAN single point with density of states (36 atoms, 30 k-points, 240-point k-mesh for the density of states, spin-polarised): 1.7 min on 16 vCPUs (AMD EPYC).", "r²SCAN+SOC single point with density of states (36 atoms, 30 k-points, 240-point k-mesh for the density of states): 7.3 min on 16 vCPUs (AMD EPYC).", "Together these used 20 vCPU-hours."]}}